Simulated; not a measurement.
{"material": "amorphous La₂Hf₂O₇", "defect": "interstitial Li", "method": "These results are calculated by density functional theory, in the hybrid HSE06 unless a key names another functional. The film is modelled by 6 periodic cells, with no surface, which were chosen from 8 for a low energy and a wide gap. First the learned potential PET-MAD-S 1.6 quenched them from the melt at about 80 K/ps, with springs to keep hot anions from pairing. r²SCAN then aged each by keeping whichever of over 100 local disturbances lowered it, and r²SCAN+rVV10 relaxed it to zero stress. Plain r²SCAN then relaxed its atoms once more. Each site is a random hollow of a cell. The film only relaxes about the defect, and isn't melted or annealed with it, so an impurity that was there during growth may be bonded otherwise. The search can move the defect by a bond or more, and to another place at each charge. Our plane-wave PAW DFT code relaxed each charge at fixed volume and spin, first in r²SCAN (500 eV) from distorted starts and from the neighbouring charges' structures, and then in HSE06 (450 eV) from the best of those, at Γ. Spin–orbit coupling and zero-point motion are left out. Charged cells have Kumagai and Oba's correction, and vertical levels that of Gake et al., both in our own code, with the film's dielectric constants from perturbation theory in r²SCAN, at Γ in one to three of its cells.", "known_error": "In our tests, mostly on vacancies, H and main-group guests in oxides and nitrides, a site's thermodynamic level in HSE06 moved by 0.05 eV in VASP at the same structures (root mean square), by 0.2 in a cell four times as large, and by 0.2 with 60% more starts, which moved a mean of six sites by 0.1. Most hardly moved, and a few by 1 eV or more. Those starts moved HSE06's vertical levels by 0.4 eV, and formation energies in both HSE06 and r²SCAN by 0.2, apart from two sites in Si₃N₄. Where we compared them, HSE06's gaps of such cells lay from about 1.5 eV under measured ones (SiO₂ and AlN) to about 1 over (Nb₂O₅), so whether a level near an edge is in a real film's gap isn't settled.", "check_against_measurements": "In HSE06, eleven vertical levels in amorphous oxides were 0.9 eV from measured absorption, photoemission and detrapping energies (root mean square), which misses our bar of 0.6, though an absorption also has the attraction that these leave out. The error in a change was 1.2 eV, against 2.1 for predicting none. HSE06's thermodynamic levels in two silicate glasses failed against redox potentials in melts: under 80% of pairs were in order, and changes were worse than predicting none. A melt compensates each charge and these cells don't, and the errors follow the defect's charge, by about 1 eV for each unit.", "definitions": "A level is the Fermi level at which two relaxed charges are equal in energy, whatever barrier lies between them. A vertical level keeps the atoms of its first charge, and has no attraction between electron and hole. Each method's edges are its own highest filled and lowest empty levels of the same cell with nothing added. They can be tail states, and they and the film's own traps can lie on the miscoordinated atoms that a fast quench leaves. U is the level at which a charge gains an electron less that at which it loses one. It is given only at sites where every carrier is on or beside the defect, and the spin on the Li changes in both steps with no bond between anions made or broken, so its mean needn't be the difference of the mean levels. A carrier counts as spread if under about half of it lies in a sphere of 15 atoms' volume. So small a cell can't hold a shallow, hydrogen-like state. A state with no unpaired electron is spin-restricted. Each method has its own state of each charge, which is the lowest that it found, except that one with a spread carrier has to be 0.7 eV lower to count, and one with a carrier trapped elsewhere 0.5 eV. Charges that weren't tried can be lower, as the film itself can trap further carriers. A bond is any contact within 0.45 Å of the covalent radii's sum that no third atom bridges at over 80°. Formation energies have the Fermi level at the method's own valence edge, and exchange atoms with bcc Li. They leave out what the glass itself gained, where undoing the defect shows a gain. If the Li held all the change, its formal valence would be the charge. An atom's spin or share is that in its Voronoi cell.", "charges_tried": ["+1", "0"], "site": "6 of 6", "place_angstrom": [10.92, 3.12, 1.06], "the_host_cells_atoms_by_number_of_bonds_in_r2scan": {"Hf": {"5": 4, "6": 14, "7": 2}, "La": {"6": 4, "7": 9, "8": 5, "9": 2}, "O": {"2": 1, "3": 21, "4": 42, "5": 6}}, "structure_before_relaxing_made_from_the_r2scan_host": {"lattice_angstrom": [[11.973, 0.012, -0.016], [0.012, 11.508, 0.212], [-0.016, 0.212, 11.864]], "positions_angstrom": {"Hf1": [10.9, 8.78, 0.99], "Hf2": [3.92, 0.86, 1.84], "Hf3": [9.45, 5.46, 1.8], "Hf4": [9.27, 10.2, 3.89], "Hf5": [8.65, 1.18, 5.83], "Hf6": [4.25, 6.59, 11.87], "Hf7": [7.17, 8.14, 1.82], "Hf8": [6.09, 4.37, 1.38], "Hf9": [9.15, 7.22, 5.05], "Hf10": [11.03, 8.84, 9.64], "Hf11": [0.16, 7.12, 3.67], "Hf12": [0.61, 10.91, 2.6], "Hf13": [4.72, 2.57, 11.09], "Hf14": [8.32, 10.14, 11.08], "Hf15": [2.32, 0.95, 8.49], "Hf16": [7.51, 0.7, 1.78], "Hf17": [5.43, 7.11, 8.13], "Hf18": [0.5, 5.85, 0.44], "Hf19": [10.63, 4.83, 9.7], "Hf20": [2.55, 6.43, 5.72], "La21": [7.87, 6.75, 10.68], "La22": [3.52, 3.91, 7.59], "La23": [8.17, 9.4, 7.57], "La24": [10.73, 2.1, 3.0], "La25": [4.81, 10.02, 10.86], "La26": [6.11, 0.85, 8.06], "La27": [2.03, 1.14, 5.18], "La28": [2.38, 4.13, 2.82], "La29": [5.77, 9.95, 4.69], "La30": [3.11, 8.36, 2.64], "La31": [7.88, 4.62, 7.47], "La32": [3.19, 9.53, 7.08], "La33": [0.95, 2.59, 11.42], "La34": [10.92, 1.36, 8.3], "La35": [1.48, 6.65, 9.14], "La36": [11.65, 9.63, 6.37], "La37": [8.36, 2.73, 11.12], "La38": [5.54, 2.18, 4.71], "La39": [11.76, 4.17, 5.85], "La40": [5.72, 6.07, 4.36], "O41": [1.28, 5.56, 4.44], "O42": [7.33, 2.75, 6.08], "O43": [3.36, 7.13, 7.6], "O44": [3.71, 10.76, 5.29], "O45": [0.57, 4.78, 10.4], "O46": [0.65, 4.05, 1.26], "O47": [6.18, 4.0, 3.33], "O48": [9.81, 8.0, 6.74], "O49": [10.39, 4.13, 7.82], "O50": [10.37, 5.54, 11.78], "O51": [1.6, 6.52, 2.13], "O52": [5.59, 8.24, 2.98], "O53": [10.62, 2.73, 10.26], "O54": [3.95, 7.62, 4.88], "O55": [0.37, 1.1, 1.44], "O56": [0.27, 11.3, 4.45], "O57": [4.21, 1.91, 6.73], "O58": [7.97, 4.56, 0.73], "O59": [7.68, 6.02, 5.65], "O60": [5.67, 0.47, 2.84], "O61": [3.89, 11.07, 8.88], "O62": [7.95, 8.91, 4.85], "O63": [5.5, 5.18, 7.59], "O64": [4.57, 0.56, 11.78], "O65": [6.98, 10.54, 9.57], "O66": [6.76, 0.09, 5.89], "O67": [8.96, 8.67, 9.75], "O68": [10.04, 4.19, 3.05], "O69": [8.24, 6.74, 2.93], "O70": [0.88, 0.83, 9.75], "O71": [9.0, 8.17, 0.66], "O72": [8.63, 1.03, 7.84], "O73": [10.56, 8.61, 4.11], "O74": [3.9, 8.3, 0.52], "O75": [3.51, 2.04, 3.46], "O76": [5.0, 4.6, 11.41], "O77": [1.57, 5.28, 7.17], "O78": [6.25, 2.41, 9.78], "O79": [0.03, 8.04, 11.41], "O80": [7.87, 0.39, 11.73], "O81": [1.45, 2.37, 7.29], "O82": [3.27, 2.47, 9.64], "O83": [7.38, 6.99, 8.41], "O84": [0.79, 8.71, 8.48], "O85": [0.81, 2.84, 4.17], "O86": [2.38, 6.3, 11.37], "O87": [0.66, 8.92, 2.25], "O88": [4.34, 5.53, 1.93], "O89": [7.73, 10.12, 2.48], "O90": [8.55, 4.74, 9.77], "O91": [3.21, 2.45, 0.76], "O92": [10.98, 6.78, 9.23], "O93": [10.46, 10.18, 11.24], "O94": [8.55, 0.73, 3.67], "O95": [9.59, 10.79, 5.82], "O96": [1.53, 11.2, 7.26], "O97": [5.04, 7.38, 10.07], "O98": [10.53, 10.5, 2.21], "O99": [6.37, 6.52, 0.77], "O100": [2.69, 10.86, 2.4], "O101": [8.95, 1.99, 1.43], "O102": [11.03, 6.82, 1.89], "O103": [10.78, 6.1, 4.76], "O104": [10.59, 10.38, 8.38], "O105": [6.18, 2.34, 0.9], "O106": [5.63, 8.85, 7.11], "O107": [10.41, 2.08, 5.74], "O108": [6.72, 9.26, 11.9], "O109": [1.3, 8.08, 5.16], "O110": [3.8, 4.85, 5.26], "Li111": [10.92, 3.12, 1.06]}}, "gap_in_hse06_ev": 5.37, "gap_in_r2scan_ev": 4.3, "levels": [{"charges": "+1/0", "above_valence_edge_in_hse06_ev": 4.61, "below_conduction_edge_in_hse06_ev": 0.75, "above_valence_edge_in_r2scan_ev": 3.8, "notes_on_hse06": ["Here a carrier lies mainly on the film's atoms beyond the defect's first neighbours at charge 0, in a trap that the film has anyway or that the defect made."]}], "states_in_hse06": [{"charge": "+1", "unpaired_electrons": 0, "lowest_of_the_charges_tried_at_fermi_levels": "below 4.61 eV", "formation_energy_in_r2scan_ev": -3.39, "correction_included_in_hse06_ev": 0.09, "bonds_of_the_added_Li": "O at 1.89, O at 1.93, O at 1.95 Å", "unpaired_electrons_tried_in_either_method": [0], "starts": {"HSE06": 1, "r²SCAN": 7}, "largest_force_ev_per_angstrom": 0.033, "relaxed_positions_of_atoms_that_moved_over_0.15_angstrom": {"Hf3": [9.4, 5.65, 1.76], "Hf14": [8.29, 10.26, 10.95], "La24": [10.68, 2.04, 3.19], "La33": [1.1, 2.57, 11.37], "O49": [10.48, 3.99, 7.9], "O53": [10.63, 2.78, 10.45], "O68": [10.21, 4.16, 2.61], "O69": [8.13, 6.74, 3.04], "O71": [9.04, 7.82, 0.78], "O107": [10.31, 2.17, 5.64], "Li111": [10.85, 3.63, 0.84]}}, {"charge": "0", "unpaired_electrons": 1, "carriers": "some trapped elsewhere in the film", "lowest_of_the_charges_tried_at_fermi_levels": "above 4.61 eV", "formation_energy_in_r2scan_ev": 0.41, "bonds_of_the_added_Li": "O at 1.90, O at 1.97, O at 1.98 Å", "atoms_with_most_spin": [{"atom": "La25", "spin": 0.22, "from_the_added_atom_angstrom": 8.3, "bonds": "O at 2.33, O at 2.39, O at 2.42, O at 2.44, O at 2.59, O at 2.86 Å"}, {"atom": "La32", "spin": 0.2, "from_the_added_atom_angstrom": 9.0, "bonds": "O at 2.29, O at 2.36, O at 2.47, O at 2.50, O at 2.56, O at 2.85 Å"}, {"atom": "Hf17", "spin": 0.12, "from_the_added_atom_angstrom": 7.8, "bonds": "O at 1.98, O at 2.01, O at 2.03, O at 2.05, O at 2.11 Å"}], "unpaired_electrons_tried_in_either_method": [1], "starts": {"HSE06": 2, "r²SCAN": 15}, "largest_force_ev_per_angstrom": 0.018, "relaxed_positions_of_atoms_that_moved_over_0.15_angstrom": {"Hf3": [9.4, 5.66, 1.74], "Hf14": [8.27, 10.23, 10.95], "La24": [10.69, 2.06, 3.18], "La32": [3.19, 9.56, 7.26], "La33": [1.11, 2.6, 11.39], "O49": [10.49, 3.98, 7.9], "O53": [10.62, 2.8, 10.47], "O61": [3.92, 11.24, 8.91], "O68": [10.19, 4.17, 2.59], "O71": [9.04, 7.84, 0.77], "O97": [5.28, 7.21, 10.21], "O107": [10.31, 2.17, 5.63], "Li111": [10.8, 3.61, 0.79]}}]}